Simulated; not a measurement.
{"formula": "KNaZnTe2", "space_group": "C2/c", "property": "Bader charges", "method": {"name": "r²SCAN+rVV10, with Bader's analysis of the density", "program": "our DFT code", "known_error": "In our tests on over 100 crystals, our DFT code's and VASP's mean charges of an element differed by 0.01 e in the median, and by about 0.3 e at most, in perchlorates, where our DFT code's match a calculation with all the electrons."}, "notes": ["A Bader charge is not an oxidation state: in a salt it's usually smaller, and in an alloy it also counts how the atoms share the space.", "Our own script averages the atoms' charges, and gives any maximum of the density on a bond between two like atoms of a non-metal or metalloid to those atoms.", "The values leave out spin–orbit coupling.", "The remaining notes are on the crystal's structure and ground state.", "The gap in r²SCAN+rVV10 is typically 20 to 30% too narrow, by our tests.", "With spin–orbit coupling a gap in r²SCAN+rVV10 is usually too narrow, so it needn't be nearer the real one than the gap without."], "values": {"mean_charges_e": {"K": 0.82, "Na": 0.82, "Zn": 0.59, "Te": -1.11}, "mean_basin_volumes_Å3": {"K": 25.3, "Na": 10.5, "Zn": 17.7, "Te": 56.6}}, "structure": {"cell": {"a": 9.642, "b": 11.897, "c": 7.309, "beta": 127.29}, "sites": [["K", "4e", 0, 0.1285, 0.25], ["Na", "4e", 0, 0.7679, 0.25], ["Zn", "4e", 0, 0.4978, 0.25], ["Te", "8f", 0.192, 0.3902, 0.1583]], "relaxed_in": "r²SCAN+rVV10", "starting_structure": "a calculated one, made by putting other elements into a structure from the Materials Project or the Crystallography Open Database and relaxing it with the learned potential PET-OMat"}, "ground_state": {"method": "r²SCAN+rVV10", "program": "our DFT code", "energy_above_hull_meV_per_atom": 50, "magnetic_order": "none"}, "run_times": {"this_property": ["Our DFT code, r²SCAN+rVV10 single point with Bader charges (10 atoms, 5×5×5 k-mesh): 16 s on 16 vCPUs (Intel Xeon)."]}}